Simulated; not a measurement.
{"formula": "KBeAlH6", "space_group": "P312", "property": "relaxed structure and formation energy", "method": {"name": "r²SCAN", "program": "dft", "known_error": "On compounds other than oxides and halides in our tests, it missed measured formation enthalpies by 0.06 eV per atom and volumes by 1.6% on average. Its competing phases and elements may have used any of our builds. Put on one zero, their energies agreed within 0.13 meV per atom in nine of ten, but about one magnetic run in fifty ended in another state."}, "notes": ["A learned potential took the relaxation's first steps, and DFT finished it. No distortion of lower symmetry was looked for, except any that an order of spins or orbitals brings, so the crystal may be unstable against one.", "The hull is built from a list of measured and predicted phases of these elements, in the same method. Most of those were relaxed by a learned potential and then loosely by DFT, which in a few left the potential's cell as it was.", "The formation energy leaves out zero-point energy, which matters with so much hydrogen.", "The formation energy is relative to bcc K, hcp Be, fcc Al and H₂ molecules.", "Our list of phases has no other structure of this formula, so none was compared.", "The gap in r²SCAN is typically 20 to 30% too narrow, by our tests."], "structure": {"cell": {"a": 4.402, "c": 5.696}, "sites": [["K", "1a", 0, 0, 0], ["Be", "1d", "1/3", "2/3", 0.5], ["Al", "1f", "2/3", "1/3", 0.5], ["H", "6l", 0.0163, 0.3795, 0.6648]], "relaxed_in": "r²SCAN", "before_relaxation": {"source": "a calculated one from the Alexandria database", "space_group": "P312", "cell": {"a": 4.402, "c": 5.705}, "sites": [["K", "1a", 0, 0, 0], ["Be", "1d", "1/3", "2/3", 0.5], ["Al", "1f", "2/3", "1/3", 0.5], ["H", "6l", 0.0182, 0.3784, 0.6656]]}}, "values": {"formation_energy_eV_per_atom": -0.149, "energy_above_hull_meV_per_atom": 64, "cohesive_energy_eV_per_atom": 2.62, "band_gap_eV": 3.01, "gap_is_direct": true, "least_direct_gap_eV": 3.01, "density_g_per_cm3": 1.41, "volume_Å3_per_atom": 10.62, "magnetic_order": "none", "dimensions_of_bonding": 3, "is_polar": false, "nearest_neighbours_Å": {"Be–H": 1.63, "Al–H": 1.73, "K–H": 2.51}, "neighbours": {"K": "6 H at 2.51 Å", "Be": "6 H at 1.63 Å [BeH₆ octahedron, angles 84 to 96°]", "Al": "6 H at 1.73 Å [AlH₆ octahedron, angles 79 to 96°]", "H": "1 Be at 1.63 Å, 1 Al at 1.73 Å and 1 K at 2.51 Å"}, "shortest_distances_of_other_pairs_Å": {"Be–Al": 2.54, "K–Be": 3.82, "K–Al": 3.82}, "lowest_mixture_of_other_formulas": [{"formula": "KBe2H5", "space_group": "C2", "share_of_atoms": 0.444, "formation_energy_eV_per_atom": -0.239, "structure_is_by_analogy": true}, {"formula": "KAlH4", "space_group": "Pnma", "share_of_atoms": 0.333, "formation_energy_eV_per_atom": -0.274, "structure_is_from": "the Materials Project"}, {"formula": "AlH3", "space_group": "R-3c", "share_of_atoms": 0.222, "formation_energy_eV_per_atom": -0.068, "structure_is_from": "the Materials Project"}], "energy_above_that_mixture_meV_per_atom": 64}, "notes_on_the_results": {"notes": ["Through its 6 H, Be shares edges with 3 Al. Through its 6 H, Al shares edges with 3 Be. That count leaves out K.", "No moments survive from a start with parallel spins.", "The band gap is direct, at Γ."]}, "run_times": {"relaxation_and_ground_state": ["The learned potential PET-MAD, first guess at the structure, which DFT may not use (9 atoms): 14 s on 4 vCPUs (Intel Xeon).", "r²SCAN single point, 2 runs (9 atoms): 7 s (108 k-points, spin-polarised) and 8 s (567 k-points) on 4 vCPUs (Intel Xeon).", "r²SCAN relaxation (9 atoms, 108 k-points, 5 steps): 10 s on 4 vCPUs (Intel Xeon).", "r²SCAN single point with band energies, 2 runs (9 atoms, 100 k-points): 4 s (bands at 14 k-points) and 7 s (bands at 88 k-points) on 4 vCPUs (Intel Xeon).", "Together these used 3.3 vCPU-minutes."]}}